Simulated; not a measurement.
{"formula": "Fe2O(PO4)", "space_group": "C2/c", "property": "band gap and magnetic moments under pressure", "method": {"name": "r²SCAN+U (U = 2.5 eV on Fe), from cells of slightly less and more volume with the shape and atoms relaxed, at 0 K", "program": "dft", "known_error": "In our tests of r²SCAN on nine mostly stiff crystals without moments, the gap's dE/d ln V was on average 1.0 eV from the measured one and its dE/dP 7 meV per GPa, though a soft crystal's error per GPa can be many times that, and those tests say nothing of a magnet's slopes."}, "notes": ["The remaining notes are on the crystal's structure and ground state.", "In our tests on oxides, the gap in r²SCAN with a U missed measured ones by 0.5 eV on average, and was about as often too wide as too narrow.", "r²SCAN+U can choose the wrong magnetic order, or give one to a crystal that really has none."], "caution": "Some of these results are doubtful; see the notes after them.", "values": {"gap_slope_with_pressure_meV_per_GPa": null, "gap_slope_with_log_volume_eV": null, "least_direct_gap_slope_with_log_volume_eV": null, "log_moment_slope_with_log_volume": 0.06, "hydrostatic_bulk_modulus_GPa": 163}, "structure": {"cell": {"a": 7.598, "b": 7.594, "c": 7.279, "beta": 121.05}, "sites": [["Fe", "4a", 0, 0, 0], ["Fe", "4c", 0.25, 0.25, 0], ["P", "4e", 0, 0.3753, 0.25], ["O", "4e", 0, 0.8872, 0.25], ["O", "8f", 0.0379, 0.2571, 0.1031], ["O", "8f", 0.1878, 0.4951, 0.3738]], "relaxed_in": "r²SCAN+U (U = 2.5 eV on Fe)", "starting_structure": "a measured one from the Crystallography Open Database"}, "ground_state": {"method": "r²SCAN+U", "program": "dft", "energy_above_hull_meV_per_atom": 2, "band_gap_eV": 0.45, "magnetic_order": "antiferromagnetic"}, "notes_on_the_results": {"notes": ["With 2% less and more volume (steps of 0.02 in ln V), and the shape and atoms relaxed, in the same magnetic order, the pressure changes by +3.35 and −3.17 GPa, which is a bulk modulus of 163 GPa. Each 1% of volume changes a by 0.25%, b by 0.27% and c by 0.43%, and the angles too.", "The r²SCAN+U gap changes by +36 meV when squeezed and by −16 meV when stretched. Those make no single slope. The squeezed side alone gives a dE/d ln V of −1.81 eV and the stretched side −0.80, and neither counts as a result.", "The least direct gap changes by +37 meV when squeezed and by −18 meV when stretched. Those make no single slope. The squeezed side alone gives a dE/d ln V of −1.86 eV and the stretched side −0.89, and neither counts as a result.", "The integral of the spin density's size, which is 1.08 μB per atom, changes by −0.12% when squeezed and by +0.11% when stretched, so d ln m/d ln V is 0.06."]}, "run_times": {"this_property": ["r²SCAN+U relaxation in a fixed cell, 7 runs (16 atoms, 200 k-points, spin-polarised): from 24 s (1 step) to 84 s (6 steps) on 16 vCPUs, summing to 6.6 min.", "r²SCAN+U single point with band energies, 3 runs (16 atoms, 200 k-points, bands at 71 k-points, spin-polarised): 15 to 28 s each on 16 vCPUs (AMD EPYC), summing to 71 s.", "Together these used 2.1 vCPU-hours."]}}